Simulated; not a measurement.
{"step": "RhCl(PF3)2* → Rh(PF3)2* + Cl*", "covered_by": "NH*, 14 in the cell, or 7.9 a nm²", "face": "Rh(211)", "about": "Part of a network of reactions for the thermal atomic layer deposition of Rh on itself. The slab was cut from the crystal at rev-vdW-DF2's lattice (a = 3.811 Å), and is 8.4 Å thick, with its lowest 50% of atoms held. It has (111) terraces three atoms wide, between (100) steps. In rev-vdW-DF2's tests of this slab with Cl, CO and an adatom, a finer k-mesh than the energies' moved an energy of adsorption by up to 0.02 eV (1.3%), a wider cell (where the site was the same) by 0.006 eV (0.4%), and more held layers by 0.03 eV (1.7%), where the percentages are of those energies' mean size. The clean slab has no moment in rev-vdW-DF2, but r²SCAN+rVV10 has a magnetic state that is 2 meV an atom lower, which isn't used.", "method": "Plane-wave PAW DFT in our DFT code. rev-vdW-DF2 made the structures and vibrations, from starts that learned potentials proposed, and r²SCAN+rVV10, optB88-vdW and RPBE are single points on those structures. optB88-vdW is close kin to rev-vdW-DF2, so their agreement shows little. RPBE has no dispersion, so it binds large fragments too weakly, to the slab and to each other. A star marks what is adsorbed. Energies are electronic, with no zero-point energy unless they say so. PET-MAD ran with D3 dispersion. The slab is Rh120, with its lowest 60 atoms held, in a cell of 1.78 nm² by 25 Å, with a dipole correction. Its k-mesh is 2×2 shifted for structures and 2×2 shifted for energies, which are extrapolated from a Gaussian smearing of 0.2 eV. Each energy had a search for lower electronic states. rev-vdW-DF2's also tested for a magnet, and the other methods have spin only where it found one. In a bond or a structure the slab's atoms are marked (s) and the layer's (l), and z is from the slab's highest atom under the layer alone. Atoms count as bonded within 1.22 times the sum of their covalent radii plus 0.1 Å, and hollows of different stacking aren't told apart. Wavenumbers are with the slab held still, so by the reduced mass the stretch of a bond to one of its atoms is too low, by up to about half where that atom is much the lighter. The layer is held still too, so the stretch of a heavy atom's bond to one of its light atoms can be several times too low. The layer's copies are spectators, and whatever the equation names is added to them. Every structure has that same count, which stay whole on the slab but are arranged anew, and its energy is taken against the layer alone, as its own search arranged it, which needn't be the lowest way. What is added can squeeze the spectators into the rest of a small cell, which can cost more than on a wide face at this coverage. Only a metal atom that is added, bare or in a complex, may bond to spectators, and not if one of its ligands is their like. Any other bond to one counts as another species, and so as another step. Whether such a layer would form, or last at a process's temperature, isn't tested here. Each reactant and product is at its lowest found, in a cell of its own with the whole layer. But RhCl(PF3)2* was sought by landing the free molecule, so a lower form may lie behind a barrier. A path may pass through such a form, and the values still count from the given one.", "the_layer_alone_in_rev-vdW-DF2": {"copies_by_their_bonds": {"N to 3 Rh": 10, "N to 4 Rh": 4}}, "search": "The learned potential PET-MAD began 18 scans and 40 guesses with the bonds half made, tried tops in 64 further arrangements of the spectators, and refined the lowest. DFT tried 3 of its lowest paths, and a lower one may exist. Moves between sites, of the spectators too, are taken to be faster than the step.", "known_errors": ["Against 15 barriers of small molecules on Ru, Rh, Ir and NiAl, derived from measurements (three are those of functionals that match molecular beams, one of them RPBE), the mean absolute error was 0.41 eV (46% of the mean size) in rev-vdW-DF2, 0.50 (55%) in r²SCAN+rVV10, 0.35 (39%) in optB88-vdW and 0.16 (18%) in RPBE. On average rev-vdW-DF2 put the 7 from the gas 0.56 eV (77%) too low, the 5 splittings on the surface 0.29 eV (31%) too low and the 3 recombinations 0.28 eV (22%) too high. In rev-vdW-DF2, 29 differences between them of over 0.2 eV (0.87 on average) were 58% off, and 86% had the right sign. So rev-vdW-DF2 missed our pass mark (0.2 eV and 25%, with differences under 50% off and 85% right in sign). RPBE met it. Trends between faces are barely tested. No measured case had a halogen, a precursor or a large ligand, or was on Mo or a silicide.", "In all 26 whole reactions that were checked against tabulated enthalpies (of metal halides, carbonyls and RuO₄), all four methods put the way from the gaseous precursor to the film too far uphill, by a mean 1.6 to 1.9 eV a molecule (47% to 57% of the mean size). Their spread doesn't show this error, and how it's shared among the steps is unknown.", "That check is of clean faces. Among spectators only two values were checked, water's binding among O on Ru and CO's barrier to burning among O on Rh (with 0.44 of a layer, against the measured 0.5), and the mean absolute error was 0.18 eV (20% of the mean size) in rev-vdW-DF2, 0.33 (37%) in r²SCAN+rVV10, 0.18 (21%) in optB88-vdW and 0.27 (30%) in RPBE. These are too few for a pass.", "A lower arrangement may exist. A fragment that is no step's reactant has seldom had such a start.", "Of 161 random states and tops on covered faces, a search twice as long from another seed found one lower by over 0.1 eV for 29 (18%), by 1.12 eV at most, and only a higher one for 25. It found one for 1 of the 2 that had none.", "In 14 random cases with no spin in the narrower cells, VASP's r²SCAN+rVV10 gave the saddles' heights over their two ends within 0.008 eV of this program's on average (1.0% of their mean size), and 0.04 eV at worst."], "outcome": "On the lowest proposed path DFT couldn't converge this step's saddle, so the barrier is only an estimate, which may be too high or too low. The top is no stationary point: DFT relaxed it with its reacting coordinates held where PET-MAD's path was highest, and with springs on any other bond within the adsorbate that was about to part. ", "entrance": "PET-MAD pressed the molecule through the layer onto the slab and lifted it off in several ways, and DFT relaxed only the highest point of the lowest one or two, with the height of its centre held and springs that keep its bonds from stretching far, which can raise it. A point whose layer then moved by over 0.8 Å is passed over, so the easiest way in may be lower. It lay 3.5 Å from the slab, and at -0.74 eV against the free molecule in rev-vdW-DF2. So no clear barrier over the gas was seen, but the potential may hide one further in.", "in_rev-vdW-DF2": {"apart": {"RhCl(PF3)2*": "Rh to 2 Rh; Rh to a spectator's N"}, "at_the_top": {"bonds_to_the_slab_Å": {"Rh1–Rh(s)": [2.62, 2.7, 2.77, 2.78, 2.87], "Cl2–Rh(s)": [2.48], "P4–Rh(s)": [2.46], "P8–Rh(s)": [2.49]}, "own_bonds_Å": {"Rh1–P4": 2.25, "F3–P4": 1.62, "P4–F5": 1.64, "P4–F6": 1.61, "Rh1–P8": 2.23, "F7–P8": 1.63, "P8–F9": 1.62, "P8–F10": 1.61}, "bader_charge_e": -0.81, "bader_charges_e": {"Rh1": -0.01, "Cl2": -0.45, "F3": -0.82, "P4": 2.23, "F5": -0.79, "F6": -0.8, "F7": -0.81, "P8": 2.23, "F9": -0.79, "F10": -0.8}, "work_function_eV": {"the_layer_alone": 3.48, "with_it": 4.42}, "wavenumbers_cm-1": "70i 32 50 55 64 89 93 103 114 132 147 166 183 190 202 205 225 246 301 323 379 386 481 492 650 669 704 719 732 766", "to_the_nearest_spectators_Å": ["F7–H(l) 2.01", "F3–H(l) 2.28", "Cl2–N(l) 2.85"], "structure_Å": "Rh1 0.00 0.00 0.72; Cl2 2.76 0.33 1.84; F3 -1.15 3.14 1.87; P4 -1.12 1.53 1.93; F5 0.00 1.62 3.12; F6 -2.30 1.29 3.00; F7 -0.18 -3.24 2.19; P8 -0.56 -1.66 2.09; F9 0.49 -1.36 3.30; F10 -1.81 -1.67 3.11; Rh(s) -0.48 1.15 -1.77; Rh(s) 0.01 -1.47 -1.74; Rh(s) 1.88 0.26 -1.10; Rh(s) -2.43 0.90 -0.05; Rh(s) -1.94 -1.85 0.04; Rh(s) 4.20 -0.51 0.02; H(l) 1.12 -4.03 0.87; H(l) -1.33 5.06 0.66; N(l) 3.54 -2.16 0.70"}}, "notes": ["On the clean face, the Rh–Cl distance is already 2.88 Å in the minimum before the saddle, which is past what counts as a bond. ", "Where a top lies below the reactants or the products, the barrier is only the rise to the higher of those."], "doubts": ["Some of these results are doubtful; see the notes after them."], "notes_on_the_results": {"doubts": ["In rev-vdW-DF2 1 of 6 starts of RhCl(PF3)2* didn't stay as they were. The lowest of those became RhCl(PF3)* + PF3*, 0.61 eV below the given state, which may be short-lived.", "On PET-MAD 8 of 56 starts of RhCl(PF3)2* broke up, so it may split where it reaches the slab, as most of those starts put it in a ready hole in the layer. Its state is only the lowest that stayed whole.", "RhCl(PF3)2* on the clean face is 0.16 eV higher in rev-vdW-DF2 in the lowest pose found with no bond past the usual limit.", "In rev-vdW-DF2 3 of 5 starts of RhCl(PF3)2* on the clean face didn't stay as they were. The lowest of those became Rh(PF3)* + PF3* + Cl*, 0.68 eV below the given state, which may be short-lived.", "On PET-MAD 63 of 112 starts of RhCl(PF3)2* on the clean face broke up, so it may split as it lands. Its state is only the lowest that stayed whole."]}, "run_times": ["a search for a fragment's layers with the learned potential PET-MAD (200 atoms): 6,459 s on 16 vCPUs (Intel Xeon).", "anneals by molecular dynamics, and relaxations with a learned potential, and not DFT (148 atoms): 104 s on one shared H100.", "relaxations with a learned potential, and not DFT (148 atoms): 1 s on one shared H100.", "rev-vdW-DF2 relaxation of a slab in our DFT code, 5 runs (148 atoms): 178 to 503 s each on 16 vCPUs (AMD EPYC, Intel Xeon).", "rev-vdW-DF2 single point on a slab in our DFT code, with a search for lower electronic states, 3 runs (148 to 158 atoms): 102 to 542 s each on 16 vCPUs (AMD EPYC, Intel Xeon).", "a search for a fragment's poses with the learned potential PET-MAD (130 atoms): 2,266 s on 16 vCPUs (AMD EPYC).", "a search for a step's saddles with the learned potential PET-MAD, 2 runs (130 to 158 atoms): 1,380 to 4,348 s each on 16 vCPUs (AMD EPYC, Intel Xeon).", "a search for a fragment's poses among spectators with the learned potential PET-MAD (158 atoms): 1,542 s on 16 vCPUs (Intel Xeon).", "rev-vdW-DF2 search for a saddle and its ends in our DFT code, with the learned potential PET-MAD choosing the steps (158 atoms): 10,430 s on 16 vCPUs (Intel Xeon).", "r²SCAN+rVV10 single point on a slab in our DFT code, with a search for lower electronic states, 2 runs (148 to 158 atoms): 322 to 472 s each on 16 vCPUs (AMD EPYC, Intel Xeon).", "optB88-vdW single point on a slab in our DFT code, with a search for lower electronic states, 2 runs (148 to 158 atoms): 83 to 117 s each on 16 vCPUs (AMD EPYC).", "RPBE single point on a slab in our DFT code, with a search for lower electronic states, 2 runs (148 to 158 atoms): 103 to 203 s each on 16 vCPUs (Intel Xeon).", "rev-vdW-DF2 force constants of an adsorbate by finite differences in our DFT code, 2 runs (158 atoms): 1,351 to 1,405 s each on 16 vCPUs (AMD EPYC)."]}